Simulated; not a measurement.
{"formula": "Pd6Pt3Sn", "space_group": "P2_1/m", "property": "pair of antisites", "of": {"defect": "Pt and Sn on each other's sites", "charge": 0}, "method": {"name": "r²SCAN supercell, relaxed in a fixed cell", "program": "dft", "known_error": "It wasn't checked against measurement; in our tests larger cells changed it by up to 0.52 eV, and may change it by more where the two atoms aren't neighbours or leave their sites."}, "notes": ["Two nearby atoms of unlike elements, from among Pd, Pt and Sn, were exchanged in a supercell of 60 atoms that repeats every 9.6 Å, and all atoms were relaxed in the fixed cell.", "An element's sites are numbered in the order in which the structure lists them.", "The values leave out spin–orbit coupling."], "structure": {"cell": {"a": 8.763, "b": 3.969, "c": 8.907, "beta": 91.41}, "sites": [["Pd", "2e", 0.1386, 0.25, 0.1886], ["Pd", "2e", 0.2509, 0.25, 0.4926], ["Pd", "2e", 0.3596, 0.25, 0.7955], ["Pd", "2e", 0.6546, 0.25, 0.7048], ["Pd", "2e", 0.7575, 0.25, 0.0026], ["Pd", "2e", 0.8412, 0.25, 0.3091], ["Pt", "2e", 0.4493, 0.25, 0.0982], ["Pt", "2e", 0.5452, 0.25, 0.4029], ["Pt", "2e", 0.9508, 0.25, 0.5966], ["Sn", "2e", 0.0669, 0.25, 0.8757]], "relaxed_in": "r²SCAN", "starting_structure": "a calculated one from the Alexandria database"}, "values": {"energy_to_exchange_two_nearby_atoms_eV": -0.82}, "ground_state": {"method": "r²SCAN", "program": "dft", "energy_above_hull_meV_per_atom": 47, "magnetic_order": "none"}, "notes_on_the_results": {"notes": ["The cheapest pair is Pt2–Sn (4.70 Å), whose exchange takes −0.82 eV. Since that is below zero, the crystal is lower with some atoms exchanged than in this order.", "The mean distance to the atoms that were nearest to each site goes from 2.79 to 2.80 Å with Sn on Pt2's site (9 Pd and 3 Pt) and from 2.75 to 2.79 Å with Pt on Sn's site (9 Pd and 1 Pt).", "A learned potential (PET-OMat) gave DFT its first guesses, and found no other low minimum by pushing the atoms around this pair, leaving aside any in which it goes back. Also relaxed: Pd3–Sn (2.68 Å), 0.18 eV higher; Pt1–Sn (3.85 Å), 0.20 eV higher; Pt3–Sn (2.66 Å), 0.27 eV higher; Pd4–Sn (3.89 Å), 0.28 eV higher; Pd2–Sn (3.81 Å), 0.29 eV higher; Pd2–Pt3 (2.81 Å), 0.76 eV higher; Pd2–Pt3 (2.76 Å), 0.76 eV higher; Pd6–Sn (2.71 Å), 0.78 eV higher; Pd2–Pt1 (3.96 Å), 0.80 eV higher; Pd4–Pt3 (2.79 Å), 0.80 eV higher; Pd3–Pt3 (3.96 Å), 0.80 eV higher; Pd2–Pt2 (2.81 Å), 0.84 eV higher; and 20 more. That comparison is only on the relaxation's coarser k-points. Further pairs were relaxed only with that potential, which puts Pd1–Sn (2.84 Å) and Pd5–Sn (2.96 Å) higher, though it can misrank them."]}, "run_times": {"this_property": ["The learned potential PET-OMat, relaxations of a supercell with an antisite pair (60 atoms, 35 defect positions): 32 s on 16 vCPUs (AMD EPYC).", "r²SCAN relaxation in a fixed cell, 34 runs (60 atoms, 3×3×3 k-mesh, 4 steps): 70 s to 4.2 min each on 16 vCPUs, summing to 97 min.", "r²SCAN single point, 68 runs: from 2.5 min (60 atoms, 3×3×3 k-mesh, spin-polarised) to 12 min (60 atoms, 180 k-points) on 16 vCPUs, summing to 6.0 h.", "r²SCAN single point (20 atoms, 81 k-points): 75 s on 4 vCPUs (Intel Xeon).", "Together these used 123 vCPU-hours.", "Its runs, timed or not, include those on the perfect crystal."]}}